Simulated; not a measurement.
{"formula": "Ba2InIrO6", "space_group": "C2/m", "property": "a calculation that gave no result", "of": {"calculation": "magnetocrystalline anisotropy", "settings": {"functional": "r2SCAN", "self-consistent": false}}, "method": {"name": "magnetocrystalline anisotropy, for the crystal as relaxed in r²SCAN", "program": "dft"}, "notes": ["The remaining notes are on the crystal's structure and ground state.", "A real form can lie above another if it is made at high pressure or temperature. DFT can also misrank two forms, as r²SCAN puts rutile above anatase, and hcp Co above bcc.", "With spin–orbit coupling a gap in r²SCAN is usually too narrow, so it needn't be nearer the real one than the gap without.", "The magnetic orders were compared without spin–orbit coupling, which is strong on Ir, and can change which is lowest.", "r²SCAN can choose the wrong magnetic order, or give one to a crystal that really has none."], "caution": "The crystal's structure or ground state is in some doubt; see the notes after the results.", "structure": {"cell": {"a": 10.168, "b": 5.856, "c": 14.576, "beta": 90.34}, "sites": [["Ba", "4i", 0.0037, 0, 0.758], ["Ba", "4i", 0.3327, 0, 0.9084], ["Ba", "4i", 0.3412, 0, 0.5999], ["In", "2a", 0, 0, 0], ["In", "4i", 0.325, 0, 0.3513], ["Ir", "2c", 0, 0, 0.5], ["Ir", "4i", 0.3354, 0, 0.1587], ["O", "4i", 0.1304, 0, 0.3994], ["O", "4i", 0.1779, 0, 0.0791], ["O", "4i", 0.4843, 0, 0.2491], ["O", "8j", 0.0796, 0.2578, 0.9131], ["O", "8j", 0.102, 0.2384, 0.5626], ["O", "8j", 0.2434, 0.2682, 0.7597]], "relaxed_in": "r²SCAN", "starting_structure": "a measured one from the Crystallography Open Database"}, "ground_state": {"method": "r²SCAN", "program": "dft", "energy_above_hull_meV_per_atom": 16, "magnetic_order": "ferromagnetic"}, "notes_on_the_results": {"notes": ["The anisotropy is not settled, since second variation couldn't be solved, and self-consistent runs alone aren't made for an order of so low a symmetry. The finest k-mesh has 25 points, with a smearing of 0.05 eV.", "The remaining notes are on the crystal's structure and ground state.", "The crystal's relaxation began in space group P-3m1 with 30 atoms in the primitive cell, and didn't keep that symmetry.", "The crystal lies 16 meV per atom above another structure of this formula, one from Alexandria in space group Fm-3m.", "Without a U, the gap in r²SCAN of a compound with moments on an open d shell can be several times too narrow.", "By the formula's charges, its Ir has four 5d electrons, and in an octahedron spin–orbit coupling usually leaves such an ion with no moment (J = 0). So the real crystal may well have no moments on Ir, and no order of them. In our tests K₂OsBr₆ and Ba₂YIrO₆ kept their moments even with the coupling, though both are really non-magnetic (Warzanowski et al., doi:10.1103/PhysRevB.108.125120, 2023; and Hammerath et al., arXiv:1707.06027, 2017)."]}, "run_times": {"this_calculation": ["r²SCAN single point with force-theorem magnetic anisotropy, stopped by an error (60 atoms, 25 k-points, spin-polarised): 4.0 min on 16 vCPUs (AMD EPYC).", "r²SCAN single point (60 atoms, 25 k-points, spin-polarised): 2.0 min on 16 vCPUs (AMD EPYC).", "pymatgen, Ewald sums of magnetic dipoles: 1 s on 4 vCPUs (AMD EPYC).", "Together these used 95 vCPU-minutes."]}}